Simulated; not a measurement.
{"formula": "Ba2EuV2O8", "space_group": "R-3m", "property": "orbital make-up of the electronic states", "method": {"name": "r²SCAN, with Löwdin's projections of the states", "program": "our DFT code", "known_error": "In our tests on 61 crystals, our DFT code and VASP agreed within 0.05 eV on a centre and 1 point on a share nine times in ten, but another choice of orbitals often changes a share by 10 to 60% of itself, and typically moves a centre by 0.1 eV, or by 0.3 for an early metal's d and 0.7 for a metal's p."}, "notes": ["Our DFT code projects the states on free atoms' orbitals, made orthogonal by Löwdin's method, and our own script averages over energy, so counts and shares are approximate.", "A shell's centre is the mean energy of the middle 80% of its filled states, over all its element's atoms, and its marks are the means around their 10% and 90% points. Its count includes its share of the bonds, so a formally empty shell has one too.", "What a shell has below the lowest energy that is counted, as in the 2s bands of N, O and F, is left out, so its count can be short.", "Energies are from the valence-band top, and states are counted down to −12 eV, or −17 for Ba 5p. A shell may have gaps between its marks, so its centre is a mean and needn't be a level. Weight in a distant band can pull a mark far out, and the centre too.", "The shares of the highest filled and the lowest empty state are means over any states that are degenerate with them. Those within 0.3 eV can differ, since a flatter band nearby can outweigh that state.", "The rest of the states lies in shells that aren't named, such as most elements' outer s, or in no orbital, as between the atoms. Most metals' empty p shells aren't projected on, so their neighbours' counts and shares take in part of that weight.", "The empty d shell of Ba is projected on for the shares, and not for the counts.", "The d shells of Ba and Eu are wide enough to take in part of the neighbours' states, so their weight in the filled states can be too high.", "These states are calculated without spin–orbit coupling, which would split Ba 5p and Eu 4f.", "The remaining notes are on the crystal's structure and ground state.", "r²SCAN can make the volume of a compound of divalent Eu 5% too small.", "r²SCAN puts europium's filled 4f states too high, so the real gap may be much wider than r²SCAN's.", "r²SCAN can choose the wrong magnetic order, or give one to a crystal that really has none."], "caution": "The crystal's structure or ground state is in some doubt; see the notes after the results.", "structure": {"cell": {"a": 5.727, "c": 21.003}, "sites": [["Ba", "6c", 0, 0, 0.2029], ["Eu", "3a", 0, 0, 0], ["V", "6c", 0, 0, 0.4027], ["O", "6c", 0, 0, 0.3224], ["O", "18h", 0.1694, 0.8306, 0.0962]], "relaxed_in": "r²SCAN", "starting_structure": "a calculated one from the Open Quantum Materials Database"}, "values": {"filled_shells": {"Ba 5p": {"electrons_per_atom": 5.9, "centre_eV": -13.89, "lower_mark_eV": -14.4, "upper_mark_eV": -12.6}, "Eu 5d": {"electrons_per_atom": 0.7, "centre_eV": -5.75, "lower_mark_eV": -6.8, "upper_mark_eV": -4.5}, "Eu 4f": {"electrons_per_atom": 6.9, "centre_eV": -0.09, "lower_mark_eV": -0.2, "upper_mark_eV": 0.0}, "V 3d": {"electrons_per_atom": 3.0, "centre_eV": -6.44, "lower_mark_eV": -7.0, "upper_mark_eV": -5.7}, "O 2p": {"electrons_per_atom": 4.9, "centre_eV": -5.41, "lower_mark_eV": -6.7, "upper_mark_eV": -4.2}}, "shares_within_0.3_eV_of_the_valence_band_top_percent": {"Eu 4f": 97, "V 3d": 1, "O 2p": 1}, "shares_within_0.3_eV_of_the_conduction_band_bottom_percent": {"V 3d": 67, "O 2p": 20, "Ba 5d": 6, "Eu 4f": 2, "Eu 5d": 1, "the rest": 4}, "shares_of_the_highest_filled_state_percent": {"Eu 4f": 95, "V 3d": 2, "O 2p": 2, "the rest": 1}, "shares_of_the_lowest_empty_state_percent": {"V 3d": 68, "O 2p": 15, "Ba 5d": 10, "Eu 5d": 1, "the rest": 6}, "other_spins_edge_below_the_valence_band_top_eV": 3.9, "other_spins_edge_above_the_conduction_band_bottom_eV": 0.12, "top_and_bottom_have_opposite_spins": false}, "ground_state": {"method": "r²SCAN", "program": "our DFT code", "energy_above_hull_meV_per_atom": 37, "magnetic_order": "ferromagnetic", "kind_of_order_is_decided_in_this_method": false}, "notes_on_the_results": {"notes": ["The highest energy at which Ba 5p holds most of the states is −13.52 eV, and the next band begins 6.20 eV above that.", "The remaining notes are on the crystal's structure and ground state.", "The magnetic order is undecided, since the lowest states are too close to rank with confidence."]}, "run_times": {"this_property": ["Our DFT code, r²SCAN single point with density of states, 2 runs (13 atoms, 6×6×6 k-mesh, 12×12×12 k-mesh for the density of states, spin-polarised): 38 to 57 s each on 16 vCPUs.", "Of these, the runs added for the analysis of the shells (methods run: r²SCAN) used 10 vCPU-minutes.", "Of these, the runs added for the analysis of the band edges (methods run: r²SCAN) used 15 vCPU-minutes.", "A calculation may also rest on runs that weren't added for it."]}}